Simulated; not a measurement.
{"formula": "CrGeS3", "space_group": "P2_1/m", "property": "band gap", "method": {"name": "HSE06, without phonons or spin–orbit coupling", "program": "dft", "known_error": "In our tests on 44 magnetic insulators of 3d metals, HSE06 missed the measured gap, mostly an edge of absorption, by 0.7 eV on average, and was usually too wide."}, "notes": ["Whether the gap is direct is judged in the zone of the magnetic cell, which is twice as large as the crystal's primitive cell and folds its bands.", "HSE06 can open a false gap in a magnetic chalcogenide, pnictide or intermetallic compound of V, Cr, Fe, Co or Ni that is really a metal, or make a real gap far too wide: in one of our tests three times the measured one.", "The remaining notes are on the crystal's structure and ground state.", "r²SCAN+rVV10 can choose the wrong magnetic order, or give one to a crystal that really has none."], "caution": "The crystal's structure or ground state is in some doubt; see the notes after the results.", "structure": {"cell": {"a": 6.154, "b": 3.502, "c": 8.703, "beta": 91.22}, "sites": [["Cr", "2e", 0.0748, 0.25, 0.1621], ["Ge", "2e", 0.4291, 0.25, 0.7968], ["S", "2e", 0.081, 0.25, 0.6901], ["S", "2e", 0.3929, 0.25, 0.3286], ["S", "2e", 0.7599, 0.25, 0.99]], "relaxed_in": "r²SCAN+rVV10", "starting_structure": "a calculated one from the Alexandria database"}, "values": {"band_gap_eV": 0.43, "gap_type": "indirect", "least_direct_gap_eV": 1.32}, "ground_state": {"method": "r²SCAN+rVV10", "program": "dft", "energy_above_hull_meV_per_atom": 46, "band_gap_eV": 0.25, "magnetic_order": "antiferromagnetic"}, "notes_on_the_results": {"notes": ["The remaining notes are on the crystal's structure and ground state.", "Another structure of this formula, one built by analogy with a form of CrGeTe₃, in space group R-3, lies 17 meV per atom below the crystal.", "Against the structure on which the magnetic orders were first compared, the lowest one's relaxation strains the crystal by up to 1.3% and shifts atoms by up to 0.08 Å.", "Calculated moments can open a gap as narrow as this crystal's in one that is really a metal, as r²SCAN's do in TaSe₂, though a real gap may also be wider."]}, "run_times": {"this_property": ["HSE06 single point with band energies, 2 runs (20 atoms, 18 k-points, bands at 10 k-points, spin-polarised): 56 to 66 s each on 16 vCPUs (AMD EPYC).", "PBEsol+U single point, 6 runs (20 atoms, 8 k-points, spin-polarised): 8 to 13 s each on 4 vCPUs (AMD EPYC), summing to 65 s.", "PBEsol+U search for the lowest filling of the orbitals (20 atoms, 8 k-points, spin-polarised, light settings): 23 s on 4 vCPUs (AMD EPYC).", "Together these used 38 vCPU-minutes."]}}